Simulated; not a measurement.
{"formula": "Tl2AuF8", "space_group": "C2/m", "property": "magnetic ground state among collinear orders", "method": {"name": "r²SCAN", "program": "dft", "known_error": "On insulators without a U in our tests, it told rightly whether a magnet has a net moment or is an antiferromagnet in 124 of 135, missed measured ordered moments by 0.4 μB on average, and gave an order to 9 of 22 that really have none. Its competing phases and elements may have used any of our builds. Put on one zero, their energies agreed within 0.13 meV per atom in nine of ten, but about one magnetic run in fifty ended in another state."}, "notes": ["The moments are spins alone, and a site's is that within a sphere whose radius is about 0.4 of its atom's shortest bond.", "A label such as F3 counts that element's sites, in the structure's order.", "The values with spin–orbit coupling rest on a further run, with no atom moved and the spins started along c. All the others leave it out.", "With spin–orbit coupling a gap in r²SCAN is usually too narrow, so it needn't be nearer the real one than the gap without."], "caution": "Some of these results are doubtful; see the notes after them.", "values": {"magnetic_order": "antiferromagnetic", "kind_of_order_is_decided_in_this_method": true, "net_moment_μB_per_formula_unit": 0.0, "site_moments_μB": {"Au": [0.57, -0.57], "F3": [0.08, -0.08]}, "with_spin_orbit": {"sizes_of_spin_moments_μB": {"Au": 0.55}}, "without_it_on_the_same_k_points": {"sizes_of_spin_moments_μB": {"Au": 0.57}}, "list_of_orders": [{"order": "the ground state's order (spins opposed in all of the Au–Au pairs at 4.07 Å and all at 6.52 Å)", "energy_meV_per_magnetic_atom": -8.3}, {"order": "spins opposed in none of the Au–Au pairs at 4.07 Å and all at 6.52 Å", "energy_meV_per_magnetic_atom": -7.1}, {"order": "spins opposed in all of the Au–Au pairs at 4.07 Å and half at 6.52 Å", "energy_meV_per_magnetic_atom": -3.6}, {"order": "spins opposed in none of the Au–Au pairs at 4.07 Å and half at 6.52 Å", "energy_meV_per_magnetic_atom": -3.4}, {"order": "parallel spins", "energy_meV_per_magnetic_atom": 0}]}, "structure": {"cell": {"a": 7.222, "b": 10.857, "c": 4.073, "beta": 101.12}, "sites": [["Tl", "4g", 0, 0.3346, 0], ["Au", "2a", 0, 0, 0], ["F", "4h", 0, 0.267, 0.5], ["F", "4i", 0.3784, 0, 0.7185], ["F", "8j", 0.187, 0.1484, 0.0784]], "relaxed_in": "r²SCAN", "starting_structure": "a calculated one from the Alexandria database"}, "ground_state": {"method": "r²SCAN", "program": "dft", "energy_above_hull_meV_per_atom": 59}, "notes_on_the_results": {"notes": ["By their coarse meshes of k-points, the list's energies can be several meV off.", "Spins are opposed in all of the Au–Au pairs at 4.07 Å.", "This is the lowest state found from seven collinear starts. The list's distances and energies, per Au, are from rougher runs with fewer k-points, on the structure relaxed from parallel spins. With the full k-points, and relaxed only where that promised a gain, this state lies 9.4 meV per Au below parallel spins. Relaxing this order promised next to no gain, so its structure is the one to which the parallel start relaxed. The list leaves out further states, from −0.9 up.", "Without a U, the gap in r²SCAN of a compound with moments on an open d shell can be several times too narrow."]}}